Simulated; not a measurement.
{"formula": "Sr4AlNbO8", "space_group": "P2_1/c", "property": "refractive index and optical absorption", "method": {"name": "r²SCAN by independent particles, moved to HSE06's gap, without excitons, local fields, phonons or spin–orbit coupling", "program": "dft", "known_error": "In our tests on 54 crystals with direct gaps over 1.2 eV, it missed the refractive index measured below the gap by 3% on average, while Abbe numbers were about a quarter too high, and absorption near the edge was often only half the measured."}, "notes": ["The onsets share the error of HSE06's gap. In our tests on 35 oxides of early transition metals to which it gave over 4 eV, HSE06's gap was always wider than the measured one, mostly an edge of absorption, by 1.0 eV on average.", "The remaining notes are on the crystal's structure and ground state.", "In a wide-gap oxide of Ti, V, Nb, Ta, Mo or W, the gap in r²SCAN is typically 0 to 15% below the measured edge of absorption, by our tests."], "values": {"refractive_index_at_long_wavelengths": 1.88, "electronic_permittivity": 3.55, "refractive_index_at_589_nm": 1.92, "refractive_index_at_589_nm_by_polarisation": {"perpendicular to the bc plane": 1.9, "along b": 1.93, "along c": 1.93}, "birefringence_at_long_wavelengths": 0.023, "birefringence_at_589_nm": 0.025, "abbe_number": 35, "onset_of_direct_absorption_at_1_per_μm_eV": 4.87, "onset_above_band_gap_eV": 0.26, "onset_of_direct_absorption_at_10_per_μm_eV": 5.26, "direct_absorption_at_589_nm_per_μm": 0, "efficiency_of_an_ideal_solar_cell_0.5_μm_thick_by_direct_absorption_percent": 0.0}, "structure": {"cell": {"a": 7.175, "b": 5.821, "c": 19.715, "beta": 97.55}, "sites": [["Sr", "4e", 0.0019, 0.2499, 0.3651], ["Sr", "4e", 0.2115, 0.2205, 0.5463], ["Sr", "4e", 0.3611, 0.7162, 0.7906], ["Sr", "4e", 0.4738, 0.7516, 0.0966], ["Al", "4e", 0.2321, 0.7163, 0.4428], ["Nb", "4e", 0.1609, 0.2406, 0.7111], ["O", "4e", 0.0026, 0.5108, 0.7442], ["O", "4e", 0.049, 0.7099, 0.8747], ["O", "4e", 0.1604, 0.699, 0.0219], ["O", "4e", 0.2526, 0.0844, 0.9431], ["O", "4e", 0.2885, 0.0333, 0.1617], ["O", "4e", 0.2964, 0.5097, 0.1786], ["O", "4e", 0.3212, 0.2239, 0.2948], ["O", "4e", 0.439, 0.6589, 0.9216]], "relaxed_in": "r²SCAN", "starting_structure": "a calculated one from the Materials Project"}, "ground_state": {"method": "r²SCAN", "program": "dft", "energy_above_hull_meV_per_atom": 5, "magnetic_order": "none"}, "notes_on_the_results": {"notes": ["Every transition is moved up by 1.04 eV, which makes the least direct gap 4.62 eV, as in HSE06. That is also its band gap, to within 0.02 eV.", "The transition across r²SCAN's least direct gap, at Γ, is weak: its Kane energy 2|p|²/m is 0.01 eV, as a mean over polarisations. Several states lie at each end, and the Kane energy is summed over those at one end. The first transition at that point whose mean Kane energy is 1 eV or more lies 0.97 eV higher.", "Some polarisation reaches 1 per μm at 4.82 eV, and at 5.10 eV all of them do, a spread of 0.28 eV. The first polarisation lies at 37° from a and the last at 44° from c, 90° apart.", "Up to 12 eV, the mean ε₂, smoothed, has peaks of 4.0 at 6.7 eV and 4.5 at 9.9 eV."]}, "run_times": {"this_property": ["HSE06 single point with band energies (56 atoms, 8 k-points, bands at 5 k-points): 69 s on 32 vCPUs (AMD EPYC).", "r²SCAN single point with independent-particle optics, 2 runs (56 atoms, 24 k-points): 44 s (1 k-point for the optics, 198 empty bands) and 17 min (271 empty bands) on 16 vCPUs (AMD EPYC).", "Together these used 5.4 vCPU-hours."]}}